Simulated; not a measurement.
{"formula": "Mn2MoAl", "space_group": "P4/mmm", "property": "optical response and colour of a metal", "method": {"name": "r²SCAN", "program": "dft", "known_error": "In our tests on 21 metals, its reflectance near 633 nm missed the measured one by 4 percentage points in the median, but by 19 to 28 in copper, TiN and AuAl₂, and in an earlier test by 38 in VN."}, "notes": ["The spectrum is that of independent particles, without local fields or spin–orbit coupling. The free electrons' damping isn't calculated, but taken as 0.1 eV. The transitions between bands are smeared by 0.1 eV, and their lifetimes, which would smooth peaks and dips, are left out.", "A reflectance is a flat surface's at normal incidence, and the colour is that of its mirror reflection in daylight. They and ε are means over polarisations. The film is free-standing and has that mean ε, and the sunlight is AM1.5G. The sphere is far smaller than the wavelength, and a value for a range is a mean over photon energy. The dip is the lowest clear local minimum from 390 to 750 nm, and its place is only rough.", "These are the figures of the magnetic order that is given, and can change much with that order. The plasma energy and colour can be far off if the moments are false.", "The lowest plasmon is taken as the first energy at which ε₁ rises through zero with an ε₂ under 2, or under 5 if that zero is sharp. The strongest peak of energy loss can lie far higher. Over 8 eV ε₁ often grazes zero, so the plasmon can be many eV wide, and another zero could have counted. Its energy hasn't been tested against measurement.", "The remaining notes are on the crystal's structure and ground state.", "r²SCAN can give a metal moments that are too large, or that the real one lacks, and can choose the wrong order.", "r²SCAN's large moments on Mn made several metals' volumes over 5% too large in our tests."], "structure": {"cell": {"a": 3.136, "c": 5.928}, "sites": [["Mn", "2g", 0, 0, 0.2437], ["Mo", "1c", 0.5, 0.5, 0], ["Al", "1d", 0.5, 0.5, 0.5]], "relaxed_in": "r²SCAN", "starting_structure": "a calculated one from the Open Quantum Materials Database"}, "values": {"unscreened_plasma_energy_of_free_electrons_eV": 3.86, "least_unscreened_plasma_energy_over_polarisations_eV": 3.77, "polarisation_of_plasmon_and_onset": "none, as they are those of the mean ε", "lowest_plasmon_eV": 19.49, "interband_onset_eV": null, "reflectance_percent": {"450 nm": 51, "550 nm": 48, "633 nm": 47, "650 nm": 47}, "permittivity_at_633_nm": {"ε1": 9.5, "ε2": 18}, "dip_in_reflectance": {"wavelength_nm": 660, "reflectance_percent": 47}, "interband_ε2": {"0.5 eV": 34, "0.75 eV": 22, "1 eV": 28, "1.25 eV": 25, "1.5 eV": 20, "2 eV": 18, "3 eV": 22, "5 eV": 10}, "colour_CIELAB": {"L*": 75, "a*": 1, "b*": -3, "C*": 3}, "sunlight_absorbed_by_an_opaque_piece_percent": 48, "daylight_through_a_10_nm_film_percent": 23, "width_of_hyperbolic_range_eV": 0.0, "absorption_of_a_small_sphere_in_water_um2_per_um3": {"400 to 700 nm": 9.7, "700 to 1350 nm": 5.2}, "mean_interband_ε2_from_800_to_2500_nm": 25}, "ground_state": {"method": "r²SCAN", "program": "dft", "energy_above_hull_meV_per_atom": 125, "magnetic_order": "ferrimagnetic"}, "notes_on_the_results": {"notes": ["The free electrons' plasma energy is 3.86 eV (3.8 across c and 4.0 along c). The mean ε₁ first rises through zero at 0.76 eV, but with an ε₂ of 25 that is too damped to count as a plasmon. The lowest zero that is sharp, or has little loss, is the plasmon at 19.49 eV.", "Up to 8 eV, the mean ε₂ of the transitions between bands has local peaks of 28 at 1.1 eV and 22 at 2.9 eV. It is already over 1 at 0.3 eV, the lowest energy that is looked at, so no onset is given. A clear window, in which it stays under 1 just above the plasmon, is looked for only where the plasmon lies under 5 eV.", "At 633 nm, depending on the polarisation, it reflects 48% across c and 45% along c, a contrast of 3 points.", "The absorption of a small sphere of it in water has no strong, clear peak between 0.5 and 5 eV, but rises to 53 μm² per μm³ by 5 eV. The sphere's plasmon needs ε₁ near −3.5 and a small ε₂.", "From 3.56 eV to 3.66 eV, ε₁ is negative for one polarisation and positive for another, and that is the widest of several such stretches. But to count as hyperbolic it has to be larger in size than ε₂ in both, and no such range is 0.05 eV wide. Within that stretch it comes nearest at 3.61 eV, where ε is −0.93 + 20i across c and 0.82 + 19i along c.", "The remaining notes are on the crystal's structure and ground state.", "Another structure of this formula, one built by analogy with a form of Mn₂WAl, in space group Fm-3m, lies 52 meV per atom below the crystal."]}, "run_times": {"this_property": ["r²SCAN single point with independent-particle optics (4 atoms, 3,584 k-points, 1,792-point k-mesh for the optics, 62 bands, k·p interpolation between the k-points, spin-polarised): 2.5 min on 4 vCPUs (AMD EPYC)."]}}